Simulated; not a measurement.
{"formula": "CaCuMg14O16", "space_group": "Pmmm", "property": "electric field gradients and quadrupole couplings", "method": {"name": "r²SCAN+U (U = 3 eV on Cu)", "program": "dft", "known_error": "In our tests on 74 crystals, none a known magnet or with a U, 83 quadrupole couplings lay typically 10% from the measured ones, but small ones can be far off, and in four salts with nearly degenerate d orbitals Fe's Mössbauer splittings were mostly 1.6 to 3 times too large."}, "notes": ["The gradients are for atoms at rest. Vzz is the tensor's principal value of largest size. A coupling is the size of eQVzz/h, for the isotope's tabulated quadrupole moment Q (Stone, IAEA, INDC(NDS)-0833, 2021). A site's number counts its element's sites in the structure's order.", "The gradients are those of the magnetic state, whose order, uneven filling of the orbitals or slight distortion can give a site a gradient or an asymmetry that the structure's symmetry forbids. Where it makes a site's atoms differ, the largest is given. An NQR line leaves out the hyperfine field of that order, which would split it.", "The remaining notes are on the crystal's structure and ground state.", "In our tests on ten oxides and oxychlorides of divalent Cu, the gap in r²SCAN with a U missed measured ones by 0.4 eV on average, and was from 1.0 too narrow to 0.4 too wide.", "r²SCAN+U can choose the wrong magnetic order, or give one to a crystal that really has none.", "With a U, an order of the d orbitals can distort a crystal far more than it really does."], "caution": "Some of these results are doubtful; see the notes after them.", "structure": {"cell": {"a": 4.276, "b": 8.442, "c": 8.538}, "sites": [["Ca", "1a", 0, 0, 0], ["Cu", "1g", 0, 0.5, 0.5], ["Mg", "1c", 0, 0, 0.5], ["Mg", "1e", 0, 0.5, 0], ["Mg", "2o", 0.5, 0.256, 0], ["Mg", "2p", 0.5, 0.2542, 0.5], ["Mg", "2s", 0.5, 0, 0.2562], ["Mg", "2t", 0.5, 0.5, 0.2503], ["Mg", "4u", 0, 0.2558, 0.2521], ["O", "1b", 0.5, 0, 0], ["O", "1d", 0.5, 0, 0.5], ["O", "1f", 0.5, 0.5, 0], ["O", "1h", 0.5, 0.5, 0.5], ["O", "2m", 0, 0.2626, 0], ["O", "2n", 0, 0.2588, 0.5], ["O", "2q", 0, 0, 0.2653], ["O", "2r", 0, 0.5, 0.2434], ["O", "4v", 0.5, 0.2501, 0.251]], "relaxed_in": "r²SCAN+U (U = 3 eV on Cu)", "starting_structure": "a calculated one from the Alexandria database"}, "values": {"sites": {"Ca": {"Vzz_1e21_V_per_m2": -3.95, "asymmetry": 0.62, "isotope": "43Ca", "quadrupole_coupling_size_MHz": 3.89, "highest_NQR_line_MHz": 0.8}, "Cu": {"Vzz_1e21_V_per_m2": 25.1, "asymmetry": 0.43, "Vzz_axis": "along b (towards a neighbouring O)", "isotope": "63Cu", "quadrupole_coupling_size_MHz": 134, "highest_NQR_line_MHz": 68.9}, "Mg1": {"Vzz_1e21_V_per_m2": -2.5, "asymmetry": 0.56, "isotope": "25Mg", "quadrupole_coupling_size_MHz": 12.0, "highest_NQR_line_MHz": 3.42}, "Mg2": {"Vzz_1e21_V_per_m2": -1.59, "asymmetry": 0.6, "isotope": "25Mg", "quadrupole_coupling_size_MHz": 7.66, "highest_NQR_line_MHz": 2.16}, "Mg3": {"Vzz_1e21_V_per_m2": -0.44, "asymmetry": 0.36, "isotope": "25Mg", "quadrupole_coupling_size_MHz": 2.13, "highest_NQR_line_MHz": 0.623}, "Mg4": {"Vzz_1e21_V_per_m2": 0.38, "asymmetry": 0.7, "isotope": "25Mg", "quadrupole_coupling_size_MHz": 1.82, "highest_NQR_line_MHz": 0.507}, "Mg5": {"Vzz_1e21_V_per_m2": -0.29, "asymmetry": 0.47, "isotope": "25Mg", "quadrupole_coupling_size_MHz": 1.38, "highest_NQR_line_MHz": 0.398}, "Mg6": {"Vzz_1e21_V_per_m2": -0.26, "asymmetry": 0.02, "isotope": "25Mg", "quadrupole_coupling_size_MHz": 1.23, "highest_NQR_line_MHz": 0.369}, "Mg7": {"Vzz_1e21_V_per_m2": -0.46, "asymmetry": 0.17, "isotope": "25Mg", "quadrupole_coupling_size_MHz": 2.23, "highest_NQR_line_MHz": 0.664}, "O1": {"Vzz_1e21_V_per_m2": -6.02, "asymmetry": 0.06, "isotope": "17O", "quadrupole_coupling_size_MHz": 3.72, "highest_NQR_line_MHz": 1.12}, "O2": {"Vzz_1e21_V_per_m2": -0.83, "asymmetry": 0.96, "isotope": "17O", "quadrupole_coupling_size_MHz": 0.512, "highest_NQR_line_MHz": 0.136}, "O3": {"Vzz_1e21_V_per_m2": 0.71, "asymmetry": 0.7, "isotope": "17O", "quadrupole_coupling_size_MHz": 0.44, "highest_NQR_line_MHz": 0.122}, "O4": {"Vzz_1e21_V_per_m2": 4.64, "asymmetry": 0.13, "isotope": "17O", "quadrupole_coupling_size_MHz": 2.87, "highest_NQR_line_MHz": 0.858}, "O5": {"Vzz_1e21_V_per_m2": -3.12, "asymmetry": 0.08, "isotope": "17O", "quadrupole_coupling_size_MHz": 1.93, "highest_NQR_line_MHz": 0.578}, "O6": {"Vzz_1e21_V_per_m2": 4.24, "asymmetry": 0.1, "isotope": "17O", "quadrupole_coupling_size_MHz": 2.63, "highest_NQR_line_MHz": 0.787}, "O7": {"Vzz_1e21_V_per_m2": -2.27, "asymmetry": 0.28, "isotope": "17O", "quadrupole_coupling_size_MHz": 1.41, "highest_NQR_line_MHz": 0.416}, "O8": {"Vzz_1e21_V_per_m2": -0.89, "asymmetry": 0.9, "isotope": "17O", "quadrupole_coupling_size_MHz": 0.548, "highest_NQR_line_MHz": 0.147}, "O9": {"Vzz_1e21_V_per_m2": -0.26, "asymmetry": 0.02, "isotope": "17O", "quadrupole_coupling_size_MHz": 0.158, "highest_NQR_line_MHz": 0.047}}}, "ground_state": {"method": "r²SCAN+U", "program": "dft", "energy_above_hull_meV_per_atom": 50, "magnetic_order": "antiferromagnetic"}, "notes_on_the_results": {"notes": ["By Löwdin's projections, Cu's d orbitals hold 9.30 electrons, and dxy + dx²−y² − (dxz + dyz)/2 − dz² is +0.65, with z along the axis of Vzz. These counts move charge from anions to cations, so they compare only between sites with like neighbours, and to about 0.03 electron. A positive imbalance makes Vzz more positive, but uneven p orbitals, which aren't counted, often outweigh it.", "Where the asymmetry is near 1, Vzz's sign and axis say little.", "The remaining notes are on the crystal's structure and ground state.", "The crystal's relaxation began in space group P4/mmm with 32 atoms in the primitive cell, and didn't keep that symmetry.", "Another structure of this formula, one from the Materials Project in space group Pmmm too but with its atoms arranged differently, lies 6 meV per atom below the crystal.", "The electrons with a U may settle in several states, and this is the lowest that a search found in this cell."]}, "run_times": {"this_property": ["r²SCAN+U single point with electric field gradients (64 atoms, 54 k-points, spin-polarised): 37 s on 16 vCPUs (AMD EPYC).", "r²SCAN+U single point (64 atoms, 54 k-points, spin-polarised): 40 s on 16 vCPUs (AMD EPYC).", "Together these used 21 vCPU-minutes."]}}